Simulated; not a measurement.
{"formula": "AgBiOS", "space_group": "P4/nmm", "property": "Seebeck coefficient against doping and temperature", "of": {"carriers": "electrons"}, "method": {"name": "Boltzmann equation at a constant relaxation time, on HSE06's bands with spin–orbit coupling, as our own script fitted them to its levels and r²SCAN's", "program": "The DFT code and BoltzTraP2 26.3.1", "known_error": "In our tests on 16 doped crystals with gaps under 1 eV in r²SCAN, it missed 66 measured coefficients by 20 μV/K in the median, and nine in ten by under 70. Our checks add no k-points between the lines that a note describes, so a value can occasionally be off by several times what they show, above all where many bands cross near an edge, as in a supercell."}, "notes": ["Each mass is that of one parabolic band with as many electrons and the same conductivity or Seebeck coefficient.", "The values without an axis are for grains of all orientations side by side.", "While one sign of carrier conducts, the coefficient depends on how the relaxation time changes with energy, and not on its length. The second set of values has scattering in proportion to the density of states, which in doped crystals missed measurements by more, nearly always falling short, and sometimes had the wrong sign.", "Doping only moves the Fermi level in the static crystal's bands, which is crude at 10²¹ per cm³. Phonon drag and polarons are left out, and whether the crystal can be so doped or so heated isn't calculated.", "The remaining notes are on the crystal's structure and ground state.", "r²SCAN puts Cu's and Ag's filled d levels too high, so such a compound's gap is typically 0.6 to 1.1 eV too narrow, and can close.", "With spin–orbit coupling a gap in r²SCAN is usually too narrow, so it needn't be nearer the real one than the gap without."], "caution": "Some of these results are doubtful; see the notes after them.", "structure": {"origin_choice": 2, "cell": {"a": 3.941, "c": 9.201}, "sites": [["Ag", "2a", 0.75, 0.25, 0], ["Bi", "2c", 0.25, 0.25, 0.3648], ["O", "2b", 0.75, 0.25, 0.5], ["S", "2c", 0.25, 0.25, 0.8015]], "relaxed_in": "r²SCAN", "starting_structure": "a calculated one, made by putting other elements into a structure from the Materials Project or the Crystallography Open Database and relaxing it with the learned potential PET-OMat"}, "values": {"net_doping_per_cm3": [1e+18, 1e+19, 1e+20, 1e+21], "seebeck_coefficient_microvolt_per_K": {"300 K": [-333, -152, -52, null], "600 K": [-431, -241, -101, null], "900 K": [-493, -305, -144, null]}, "seebeck_coefficient_with_scattering_by_density_of_states_microvolt_per_K": {"300 K": [-283, -109, -4, null], "600 K": [-368, -178, -36, null], "900 K": [-421, -228, -70, null]}, "seebeck_coefficient_by_axis_microvolt_per_K": {"a": {"300 K": [-335, -155, -59, null], "600 K": [-438, -248, -110, null], "900 K": [-503, -315, -153, null]}, "c": {"300 K": [-328, -145, -18, null], "600 K": [-407, -213, -47, null], "900 K": [-449, -256, -79, null]}}, "conductivity_over_relaxation_time_1e18_per_ohm_m_s": {"300 K": [0.096, 0.93, 7.3, null], "600 K": [0.087, 0.85, 7.0, null], "900 K": [0.079, 0.77, 6.7, null]}, "conductivity_over_relaxation_time_by_axis_1e18_per_ohm_m_s": {"a": {"300 K": [0.11, 1.1, 9.2, null], "600 K": [0.1, 1.0, 9.1, null], "900 K": [0.097, 0.95, 8.8, null]}, "c": {"300 K": [0.068, 0.64, 3.5, null], "600 K": [0.056, 0.53, 3.0, null], "900 K": [0.043, 0.4, 2.5, null]}}, "undoped_seebeck_coefficient_microvolt_per_K": {"600 K": -306, "900 K": -235}, "undoped_seebeck_coefficient_with_scattering_by_density_of_states_microvolt_per_K": {"600 K": -906, "900 K": -605}, "undoped_seebeck_coefficient_by_axis_microvolt_per_K": {"a": {"600 K": -264, "900 K": -213}, "c": {"600 K": -485, "900 K": -349}}, "undoped_conductivity_over_relaxation_time_1e18_per_ohm_m_s": {"600 K": 0.00013, "900 K": 0.0089}, "undoped_conductivity_over_relaxation_time_by_axis_1e18_per_ohm_m_s": {"a": {"600 K": 0.00016, "900 K": 0.011}, "c": {"600 K": 7.5e-05, "900 K": 0.0043}}, "undoped_carriers_of_each_sign_per_cm3": {"600 K": 1000000000000000.0, "900 K": 8.1e+16}, "fermi_level_above_the_conduction_band_bottom_eV": {"300 K": [-0.03, 0.05, 0.23, null], "600 K": [-0.13, 0.01, 0.21, null], "900 K": [-0.25, -0.06, 0.18, null]}, "conductivity_mass_in_electron_masses": {"300 K": [0.29, 0.3, 0.38, null], "600 K": [0.32, 0.33, 0.4, null], "900 K": [0.36, 0.37, 0.42, null]}, "seebeck_mass_in_electron_masses": {"300 K": [0.29, 0.29, 0.38, null], "600 K": [0.31, 0.31, 0.39, null], "900 K": [0.35, 0.35, 0.41, null]}, "highest_power_factor_over_relaxation_time_1e10_W_per_m_K2_s": {"300 K": 2.2, "600 K": 7.3, "900 K": 14}, "doping_at_that_power_factor_per_cm3": {"300 K": 2e+20, "600 K": 1e+20, "900 K": 2e+20}, "seebeck_coefficient_at_that_power_factor_microvolt_per_K": {"300 K": -47, "600 K": -88, "900 K": -107}, "with_a_coefficient_of_at_least_100_microvolt_per_K": {"highest_power_factor_over_relaxation_time_1e10_W_per_m_K2_s": {"300 K": 2.2, "600 K": 7.2}, "doping_at_that_power_factor_per_cm3": {"300 K": 1e+19, "600 K": 1e+20}, "seebeck_coefficient_at_that_power_factor_microvolt_per_K": {"300 K": -137, "600 K": -101}}, "gap_of_these_bands_eV": 1.12}, "ground_state": {"method": "r²SCAN", "program": "dft", "energy_above_hull_meV_per_atom": 11, "magnetic_order": "none"}, "notes_on_the_results": {"notes": ["The bands are r²SCAN's, corrected by a fit to HSE06's own levels at 42 k-points. Near the edges the fit misses a point that is left out of it by about 3 meV, on average.", "The bands have a gap of 1.12 eV, against a gap of 0.69 eV in r²SCAN with spin–orbit coupling.", "Within 0.3 eV of their bottom, the conduction bands have minima at Z (one valley). Valleys with a barrier of under 15 meV between them count as one. Where two bands cross, the interpolation can make the crossing look like a valley.", "The sums count the calculated bands' states within 1.2 eV of the band edges, with BoltzTraP2's limit on the Fermi function's argument (fd._FD_XMAX) set to 60. For the second set, our script finds the mean squared velocity at each energy in bins of 0.005 meV, on up to eight randomly shifted k-meshes.", "BoltzTraP2 interpolated the bands from 928 k-points that symmetry leaves distinct, and misses further points near the edges by about 1 meV. The crystal's lattice planes lie up to 9.2 Å apart, so each k-point near a band edge was put on a line of 16 across the zone, at right angles to those planes. As a check, the sums were repeated with lines of half as many, and with a Fourier series that is smoother from one line to the next, each time with other random shifts. That changes the given tables of Seebeck coefficients and conductivities by 1% or less, with a coefficient's size taken as at least 86 μV/K and at most 500.", "The undoped values hang on the gap, and the coefficient above all on the assumption that electrons and holes have the same relaxation time. At 600 and 900 K they hold only for a perfect crystal, since a real one's defects can outnumber so few carriers. At 300 K so few carriers cross the gap that they aren't given.", "A null Seebeck coefficient at one doping is where the Fermi level would lie over 0.5 eV beyond the gap, which wasn't calculated.", "The highest power factor is sought among the dopings of 10¹⁷ to 10²¹ per cm³ that give the coefficient the carriers' own sign, and leave the Fermi level within 0.5 eV of the gap. At 300 and 600 K its coefficient is under 100 μV/K in size, so the carriers' own conduction of heat would leave a poor thermoelectric.", "The remaining notes are on the crystal's structure and ground state.", "The crystal lies 11 meV per atom above another structure of this formula, one from our own calculations in space group Pcca."]}, "run_times": {"this_property": ["r²SCAN+SOC single point with band energies, 3 runs (8 atoms, 128 k-points): from 11 s (bands at 40 k-points) to 18 s (bands at 139 k-points) on 16 vCPUs (AMD EPYC), summing to 46 s.", "r²SCAN+SOC single point with band energies, 2 runs (8 atoms, 128 k-points): 24 s (bands at 10 k-points) and 29 s (bands at 8 k-points) on 4 vCPUs (Intel Xeon).", "Gaussian-process model of a hybrid's correction to the bands, 3 runs: 1 s each on 4 vCPUs (Intel Xeon), summing to 3 s.", "HSE06+SOC single point with band energies, 2 runs (8 atoms, 36 k-points, light settings): 48 s (bands at 14 k-points) and 50 s (bands at 18 k-points) on 16 vCPUs (AMD EPYC).", "r²SCAN+SOC single point with band energies, 5 runs (8 atoms, 128 k-points, bands at 135 k-points): 23 to 76 s each on 16 vCPUs (Intel Xeon), summing to 4.7 min.", "BoltzTraP2, band interpolation and Boltzmann transport, 3 runs (8 atoms, 6 bands): from 12 s (492 irreducible k-points) to 16 s (928 irreducible k-points) on 4 vCPUs (AMD EPYC), summing to 41 s.", "BoltzTraP2, band interpolation and search for valleys (8 atoms, 6 bands, 259 irreducible k-points): 3 s on 4 vCPUs (AMD EPYC).", "Together these used 2.0 vCPU-hours."]}}